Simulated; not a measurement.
{"material": "amorphous Al₆₅Hf₁₉Ti₁₆ oxide", "nominal_atomic_percent": {"Al": 24.3, "Hf": 7.1, "O": 62.62, "Ti": 5.98}, "how_its_cells_were_made": "The learned potential PET-MAD-S 1.6 cooled 6 melts of about 99 atoms (starting temperature 3000 to 3600 K) at 65 to 79 K/ps, with its pressure corrected to DFT's, to 45% of their starting temperature, and then to 300 K in a few ps. VASP, in r²SCAN+rVV10 without spin, then relaxed each glass's atoms and volume at 0 K. Springs kept the hot anions from pairing. So fast a quench leaves more disorder than a real glass has, and the composition may really crystallise or unmix.", "cells": 6, "density": {"method": "The volume that VASP's r²SCAN+rVV10 gave after the learned potential's quench.", "known_error": "It was 4% from the measured density (root mean square) in 45 oxide glasses and dense films.", "g_per_cm3": 4.81}, "thermal_conductivity": {"method": "Calculated by the harmonic theory of Allen and Feldman, in r²SCAN+rVV10 without spin, by our plane-wave PAW DFT code. That relaxed each cell's atoms again at its volume, to 0.003 eV/Å, and found its force constants by perturbation theory, at 500 eV and Γ. They were interpolated to 4×4×4 wavevectors, with the long-ranged forces of the Born charges. A mode's diffusivity sums its couplings to the others by the heat flux, and we gave that sum's delta function a Gaussian's standard deviation of 1.4 meV, which is four spacings of the lower half of the modes. The modes have Bose–Einstein statistics, and the structure is frozen at every temperature. Anharmonicity, the long free paths of sound waves, any electrons' heat and a film's interfaces are left out.", "known_error": "It usually reads low, and it failed its check on films. For about 55 bulk oxide glasses at room temperature, it gave a median 0.8 of the measured value, and 0.65 to 1.1 for eight in ten. About a quarter of those were measured as diffusivities, which we multiplied by our own heat capacities. For 19 oxide and nitride films the median was 0.8 too, but that range was 0.5 to 1.6, and it predicted the changes between one laboratory's films no better than assuming none. In–Zn and In–Ga–Zn oxides read 0.45 to 0.75, and no oxide of Hf or Zr could be checked. Other temperatures are nearly unchecked, and the cold values can be much lower still, as Si₃N₄'s was at 100 K.", "numerical_tests": "In tests on three to fourteen oxide cells each, other k-points, a higher cutoff or HSE06 moved the value at 300 K by under 2%. Twice the atoms moved Al₂O₃'s by 2%, and SiO₂'s by −1 ± 8%. VASP's force constants, with our own sum, agreed within 3% in two cells.", "cautions": ["Some of these results are doubtful; see the notes after them."], "at_300_k_w_per_m_k": 1.16, "its_standard_error_over_the_cells": 0.01, "by_cell_at_300_k_w_per_m_k": {"1": 1.19, "2": 1.12, "3": 1.13, "4": 1.17, "5": 1.17, "6": 1.15}, "thermal_diffusivity_at_300_k_mm2_per_s": 0.456, "by_temperature_w_per_m_k": {"100 K": 0.44, "150 K": 0.694, "200 K": 0.895, "250 K": 1.05, "300 K": 1.16, "400 K": 1.3, "500 K": 1.38, "600 K": 1.43}, "notes_on_the_results": {"cautions": ["In cell 1, some interpolated modes away from Γ are imaginary, and are left out.", "In cell 1, halving or doubling the Gaussian changes the value at 100 K by 13%."]}}, "minimum_thermal_conductivity": {"method": "Cahill and Pohl's formula, for comparison, with the speeds of sound from Voigt's averages of VASP's r²SCAN+rVV10 elastic constants. For those a learned potential proposed how the ions follow a strain.", "known_error": "For about 75 oxides and nitrides, the value at 300 K was a median 1.0 times the measured one, and 0.7 to 1.6 for eight in ten. Such cells' Young's moduli average about a fifth under the measured ones, so the speeds are probably a tenth low.", "longitudinal_and_transverse_speeds_km_per_s": [6.51, 3.45], "at_300_k_w_per_m_k": 1.2, "at_high_temperature_w_per_m_k": 1.5}, "thermodynamics": {"method": "Our harmonic sums over the same r²SCAN+rVV10 modes of our DFT code, at constant volume.", "known_error": "They weren't checked against measurements. They leave out anharmonicity, expansion, the glass transition and the configurational entropy.", "heat_capacity_j_per_g_k": {"100 K": 0.169, "150 K": 0.285, "200 K": 0.385, "250 K": 0.465, "300 K": 0.528, "400 K": 0.612, "500 K": 0.662, "600 K": 0.693}, "vibrational_entropy_at_300_k_j_per_k_and_mole_of_atoms": 15.1, "zero_point_energy_mev_per_atom": 83.7}, "vibrations": {"method": "Our sums over the same harmonic r²SCAN+rVV10 modes and Allen–Feldman diffusivities of our DFT code, with the cells pooled. A participation ratio is 1 where all atoms share a mode's energy equally.", "known_error": "They weren't checked against measurements. In four cells of various glasses, VASP's wavenumbers agreed within about 5 cm⁻¹ (root mean square). So small a cell describes the lowest band poorly, and overstates a localised mode's participation ratio.", "columns": ["per cent of the modes", "their mean diffusivity in mm²/s", "per cent of the conductivity at 300 K", "their mean participation ratio at Γ", "per cent of the infrared intensity at Γ, by the Born charges of every cell"], "by_wavenumber_per_cm": {"0 to 100": [4.4, 0.763, 10.7, 0.14, 0.6], "100 to 200": [12.3, 0.487, 18.5, 0.33, 2.9], "200 to 300": [14.8, 0.506, 21.5, 0.47, 7.7], "300 to 400": [14.8, 0.486, 18.5, 0.47, 13.3], "400 to 500": [13.2, 0.429, 12.6, 0.44, 15.7], "500 to 600": [12.2, 0.368, 8.4, 0.39, 20.4], "600 to 700": [10.4, 0.302, 4.8, 0.34, 17.9], "700 to 800": [8.7, 0.278, 2.9, 0.27, 11.6], "800 to 900": [6.7, 0.262, 1.7, 0.19, 7.1], "900 to 1000": [2.4, 0.197, 0.4, 0.09, 2.4], "1000 to 1100": [0.2, 0.087, 0.0, 0.02, 0.5]}}, "dielectric_response": {"method": "Perturbation theory in r²SCAN+rVV10 by our DFT code, on a shifted 2×2×2 mesh, with the ions' part from the harmonic modes at Γ. One soft mode can dominate that part in a cell, so these are medians over every cell.", "known_error": "These weren't themselves checked against measurements. In 356 oxide cells both constants were a median 2% above those of a method in VASP, whose static constant erred by about 25% against measured oxides. That one was 1.6 to 1.8 times too high for five of nine films with much La or Zr, and only 0.4 to 0.6 of the four highest measured constants, those of Nb₂O₅, SrTa₂O₆, LaLuO₃ and a bismuth borate.", "electronic_dielectric_constant": 3.57, "static_dielectric_constant": 13.5, "mean_born_charges_e": {"Al": 2.97, "Hf": 4.67, "O": -2.1, "Ti": 4.39}}, "run_times": ["r²SCAN+rVV10 relaxation, perturbation theory with a field and Allen–Feldman sums in our DFT code, 6 runs (99 atoms): 389 to 491 s each on 16 vCPUs (AMD EPYC)."]}